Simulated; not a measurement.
{"formula": "MgPd14Cu", "space_group": "Amm2", "property": "relaxed structure and formation energy", "method": {"name": "r²SCAN", "program": "dft", "known_error": "On alloys and other crystals with few anions or none in our tests, it missed measured formation enthalpies by 0.05 eV per atom and volumes by 1.5% on average. Its competing phases and elements may have used any of our builds. Put on one zero, their energies agreed within 0.13 meV per atom in nine of ten, but about one magnetic run in fifty ended in another state."}, "notes": ["A learned potential took the relaxation's first steps, and DFT finished it. No distortion of lower symmetry was looked for, except any that an order of spins or orbitals brings, so the crystal may be unstable against one.", "The hull is built from a list of measured and predicted phases of these elements, in the same method. Most of those were relaxed by a learned potential and then loosely by DFT, which in a few left the potential's cell as it was.", "In our tests the cohesive energies of 22 transition metals missed by 0.4 eV per atom on average, and a compound carries its elements' errors in proportion.", "The states at the Fermi level are averaged over about 0.1 eV.", "A label such as Pd1 counts that element's sites, in the structure's order.", "The formation energy is relative to hcp Mg, fcc Pd (ferromagnetic in r²SCAN, unlike the real metal; the moments lower that metal by about 10 meV per Pd atom) and fcc Cu.", "Our list of phases has no other structure of this formula, so none was compared."], "caution": "Some of these results are doubtful; see the notes after them.", "values": {"formation_energy_eV_per_atom": -0.12, "energy_above_hull_meV_per_atom": 27, "cohesive_energy_eV_per_atom": 4.06, "band_gap_eV": 0.0, "states_at_fermi_level_per_eV_per_atom": 1.04, "unenhanced_sommerfeld_coefficient_mJ_per_K2_per_mol_of_atoms": 2.46, "density_g_per_cm3": 11.05, "volume_Å3_per_atom": 14.82, "magnetic_order": "ferromagnetic", "kind_of_order_is_decided_in_this_method": false, "net_moment_μB_per_formula_unit": 3.94, "dimensions_of_bonding": 3, "is_polar": true, "nearest_neighbours_Å": {"Pd–Cu": 2.71, "Mg–Pd": 2.72, "Pd–Pd": 2.73}, "neighbours": {"Mg": "10 Pd (4 at 2.72, 2 at 2.74 and 4 at 2.75 Å) and 2 Cu at 2.76 Å [anticuboctahedron]", "Pd1, Pd2 and Pd6": "12 Pd at 2.74 to 2.81 Å [anticuboctahedron]", "Pd3": "1 Cu at 2.72 Å and 11 Pd at 2.73 to 2.80 Å [cuboctahedron]", "Pd4": "11 Pd (2 at 2.74, 6 at 2.76 and 3 at 2.77 Å) and 1 Mg at 2.75 Å [cuboctahedron]", "Pd5": "8 Pd (4 at 2.73 and 4 at 2.76 Å), 2 Mg at 2.74 and 2.75 Å and 2 Cu at 2.74 and 2.75 Å [anticuboctahedron]", "Pd7": "1 Cu at 2.71 Å, 1 Mg at 2.72 Å and 10 Pd at 2.73 to 2.81 Å [cuboctahedron]", "Cu": "10 Pd at 2.71 to 2.75 Å and 2 Mg at 2.76 Å [anticuboctahedron]"}, "lowest_mixture_of_other_formulas": [{"formula": "MgPd7", "space_group": "Fm-3m", "share_of_atoms": 0.5, "formation_energy_eV_per_atom": -0.263, "structure_is_by_analogy": true}, {"formula": "Pd", "share_of_atoms": 0.375}, {"formula": "PdCu", "space_group": "Pm-3m", "share_of_atoms": 0.125, "formation_energy_eV_per_atom": -0.124, "structure_is_from": "the Materials Project"}], "energy_above_that_mixture_meV_per_atom": 27}, "structure": {"cell": {"a": 9.036, "b": 5.523, "c": 9.503}, "sites": [["Mg", "2a", 0, 0, 0], ["Pd", "2b", 0.5, 0, 0.1664], ["Pd", "2b", 0.5, 0, 0.6659], ["Pd", "4c", 0.2455, 0, 0.3342], ["Pd", "4c", 0.2491, 0, 0.8333], ["Pd", "4d", 0, 0.2498, 0.7506], ["Pd", "4e", 0.5, 0.2495, 0.4165], ["Pd", "8f", 0.2444, 0.2487, 0.582], ["Cu", "2a", 0, 0, 0.5]], "relaxed_in": "r²SCAN", "before_relaxation": {"source": "a calculated one from the Alexandria database", "space_group": "Amm2", "cell": {"a": 9.162, "b": 5.579, "c": 9.598}, "sites": [["Mg", "2a", 0, 0, 0], ["Pd", "2b", 0.5, 0, 0.1657], ["Pd", "2b", 0.5, 0, 0.6652], ["Pd", "4c", 0.2455, 0, 0.3338], ["Pd", "4c", 0.2492, 0, 0.833], ["Pd", "4d", 0, 0.2498, 0.7505], ["Pd", "4e", 0.5, 0.2494, 0.4158], ["Pd", "8f", 0.2448, 0.2487, 0.5819], ["Cu", "2a", 0, 0, 0.5]]}}, "notes_on_the_results": {"notes": ["The magnetic order is undecided, since the lowest states are too close to rank with confidence. DFT often gives a metal weak moments that the real one lacks, so this one's may not be real."]}, "run_times": {"relaxation_and_ground_state": ["The learned potential PET-MAD, first guess at the structure, which DFT may not use (16 atoms): 16 s on 4 vCPUs (Intel Xeon).", "r²SCAN single point, 2 runs (16 atoms): 35 s (48 k-points, spin-polarised) and 45 s (144 k-points, light settings) on 4 vCPUs (Intel Xeon).", "r²SCAN single point, 29 runs (spin-polarised): from 9 s (16 atoms, 144 k-points, light settings) to 3.6 min (32 atoms, 480 k-points) on 16 vCPUs, summing to 18 min.", "r²SCAN relaxation (16 atoms, 180 k-points, spin-polarised, 5 steps): 42 s on 16 vCPUs (Intel Xeon).", "r²SCAN single point, 23 runs (spin-polarised, light settings): from 55 s (16 atoms, 144 k-points) to 3.8 min (32 atoms, 72 k-points) on 16 vCPUs, summing to 61 min.", "r²SCAN single point with band energies (16 atoms, 960 k-points, bands at 188 k-points, spin-polarised): 2.8 min on 16 vCPUs (Intel Xeon).", "Together these used 22 vCPU-hours."]}}